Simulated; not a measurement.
{"formula": "Ba5Mn3O12F", "space_group": "P6_3/m", "property": "surface energy and band edges", "of": {"face": "(0 0 0 1)", "termination": "half a plane of Ba, with 3 O at 0.61 Å beneath it as cut"}, "method": {"name": "r²SCAN+U (U = 1.7 eV on Mn) on a slab, with HSE06 for the band edges that are marked so", "program": "dft", "known_error": "Magnets with a gap are untested, and on ten faces of other crystals ionisation energies were on average 0.8 eV too low in r²SCAN and 0.4 eV off in HSE06, and up to 1.7 and 1.1 too low. No slab in those tests had a U."}, "notes": ["The slab was started in the crystal's magnetic order, and no other was tried at the face.", "The moments are sizes, for each element's outermost atoms, however deep those lie. Each is within a sphere whose radius is about 0.4 of its atom's shortest bond, so a change in that bond at the face changes the value by that alone.", "The cut leaves half of one plane on each side, and a face that ends in a whole plane can have very different values.", "The cut breaks 12.9 Ba–O (2.73 to 2.74 Å) bonds per nm², for the two new faces together.", "In the slab's middle, the orbitals that have a U started from the crystal's own filling. Near its faces they went on from a thinner slab's, which had started from that too. The free atoms were slightly shaken. The outer ions' other fillings weren't searched, and one may lie lower.", "The slab is bare and stoichiometric. A learned potential (PET-OMat) chose its cut and starting positions, from which r²SCAN+U relaxed it, with its middle held. A reconstruction may have been missed.", "The remaining notes are on the crystal's structure and ground state.", "In our tests on oxides, the gap in r²SCAN with a U missed measured ones by 0.5 eV on average, and was about as often too wide as too narrow.", "r²SCAN+U can choose the wrong magnetic order, or give one to a crystal that really has none."], "caution": "Some of these results are doubtful; see the notes after them.", "values": {"surface_energy_J_per_m2": 0.48, "ionisation_energy_eV": 4.36, "electron_affinity_eV": 2.14, "ionisation_energy_hse06_eV": 5.31, "electron_affinity_hse06_eV": 1.67, "gap_at_face_eV": 2.22, "tensile_surface_stress_averaged_over_directions_N_per_m": 0.2, "outer_atoms_move_out_from_slab_middle_A": {"Ba": -0.2}, "moment_within_spheres_of_topmost_atoms_μB": {"Mn": 1.53}, "their_moment_within_spheres_in_the_crystal_μB": {"Mn": 1.54}}, "structure": {"cell": {"a": 10.369, "c": 7.874}, "sites": [["Ba", "4f", "1/3", "2/3", 0.0013], ["Ba", "6h", 0.2566, 0.0166, 0.25], ["Mn", "6h", 0.0335, 0.6325, 0.25], ["O", "6h", 0.1248, 0.5351, 0.25], ["O", "6h", 0.4811, 0.3276, 0.25], ["O", "12i", 0.0919, 0.7449, 0.0781], ["F", "2a", 0, 0, 0.25]], "relaxed_in": "r²SCAN+U (U = 1.7 eV on Mn)", "starting_structure": "a calculated one from the Materials Project", "slab": {"atoms": 126, "thickness_A": 23.6, "surface_cell": {"a": 10.37, "b": 10.37, "gamma": 120.0}}}, "ground_state": {"method": "r²SCAN+U", "program": "dft", "energy_above_hull_meV_per_atom": 0, "magnetic_order": "ferrimagnetic", "kind_of_order_is_decided_in_this_method": false}, "notes_on_the_results": {"notes": ["In HSE06 the crystal and the slab may have their open shells in different states, so its band edges are less sure.", "The remaining notes are on the crystal's structure and ground state.", "The magnetic order is undecided, since the lowest states are too close to rank with confidence."]}, "run_times": {"this_property": ["The learned potential PET-OMat, first guess at the structure, which DFT may not use (42 atoms): 14 s on 4 vCPUs (AMD EPYC).", "The learned potential PET-OMat, screening and relaxations of candidate slabs, 4 runs: from 97 s (at most 96 atoms, 1 face) to 16 min (at most 200 atoms, 8 faces) on 16 vCPUs (AMD EPYC), summing to 28 min.", "r²SCAN+U relaxation in a fixed cell, 6 runs (spin-polarised): from 78 s (42 atoms, 16 k-points, 6 steps) to 9.3 min (126 atoms, 4 k-points, cell with vacuum, 6 steps) on 16 vCPUs (Intel Xeon), summing to 31 min.", "r²SCAN+U single point, 12 runs (spin-polarised): from 41 s (42 atoms, 18 k-points) to 28 min (126 atoms, 6 k-points, cell with vacuum) on 16 vCPUs (Intel Xeon), summing to 78 min.", "r²SCAN+U single point (126 atoms, 42 k-points, spin-polarised, cell with vacuum): 43 min on 32 vCPUs (Intel Xeon).", "r²SCAN+U single point with band energies, 3 runs (spin-polarised): from 48 s (42 atoms, 12 k-points, bands at 1 k-point) to 15 min (126 atoms, 4 k-points, bands at 14 k-points, cell with vacuum) on 16 vCPUs (Intel Xeon), summing to 27 min.", "HSE06 single point with band energies (42 atoms, 12 k-points, bands at 1 k-point, spin-polarised): 83 s on 32 vCPUs (Intel Xeon).", "HSE06 single point, 2 runs (84 atoms, spin-polarised, cell with vacuum): 1.9 h (2 k-points) and 3.8 h (4 k-points) on 32 vCPUs (Intel Xeon).", "r²SCAN+U single point, out of memory (126 atoms, 42 k-points, spin-polarised, cell with vacuum): 13 min on 32 vCPUs (Intel Xeon).", "Together these used 257 vCPU-hours.", "These runs were for 4 cuts of its faces together."]}}